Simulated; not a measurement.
{"formula": "Au4ZnSn", "space_group": "P2/m", "property": "orbital make-up of the electronic states", "method": {"name": "r²SCAN, with Löwdin's projections of the states", "program": "our DFT code", "known_error": "In our tests on 61 crystals, our DFT code and VASP agreed within 0.05 eV on a centre and 1 point on a share nine times in ten, but another choice of orbitals often changes a share by 10 to 60% of itself, and typically moves a centre by 0.1 eV, or by 0.3 for an early metal's d and 0.7 for a metal's p."}, "notes": ["Our DFT code projects the states on free atoms' orbitals, made orthogonal by Löwdin's method, and our own script averages over energy, so counts and shares are approximate.", "A shell's centre is the mean energy of the middle 80% of its filled states, over all its element's atoms, and its marks are the means around their 10% and 90% points. Its count includes its share of the bonds, so a formally empty shell has one too.", "In our tests against measurement (in arXiv:1505.05245 and arXiv:2007.11150), r²SCAN put the d states of Zn and Cd 1.6 to 3.2 eV too high.", "Energies are from the Fermi level, and states are counted down to −12 eV, or −17 for Zn 3d, Sn 5s and Sn 5p. A shell may have gaps between its marks, so its centre is a mean and needn't be a level. Weight in a distant band can pull a mark far out, and the centre too.", "Densities of states are of both spins, and are converged to about 5%, except beside narrow peaks and in dips. Those at the Fermi level are averaged over about 0.1 eV, so beside a steep edge they take in its tail.", "These states are calculated without spin–orbit coupling, which would split Au 5d and Sn 5p."], "caution": "Some of these results are doubtful; see the notes after them.", "structure": {"cell": {"a": 3.661, "b": 3.573, "c": 8.433, "beta": 92.4}, "sites": [["Au", "2m", 0.0309, 0, 0.68], ["Au", "2n", 0.4504, 0.5, 0.1578], ["Zn", "1a", 0, 0, 0], ["Sn", "1h", 0.5, 0.5, 0.5]], "relaxed_in": "r²SCAN", "starting_structure": "a calculated one from the Alexandria database"}, "values": {"filled_shells": {"Au 5d": {"electrons_per_atom": 9.7, "centre_eV": -4.63, "lower_mark_eV": -6.3, "upper_mark_eV": -3.0}, "Zn 3d": {"electrons_per_atom": 10.0, "centre_eV": -7.55, "lower_mark_eV": -7.8, "upper_mark_eV": -6.6}, "Sn 5s": {"electrons_per_atom": 1.7, "centre_eV": -7.0, "lower_mark_eV": -10.4, "upper_mark_eV": -1.2}, "Sn 5p": {"electrons_per_atom": 2.7, "centre_eV": -4.26, "lower_mark_eV": -7.8, "upper_mark_eV": -0.7}}, "states_at_the_fermi_level_per_eV_per_atom": 0.28, "mean_states_per_eV_per_atom_in_ranges_from_the_fermi_level": {"−1.5 to 0 eV": 0.32, "−0.3 to 0 eV": 0.3, "0 to 0.3 eV": 0.27, "0 to 1.5 eV": 0.27}, "shares_at_the_fermi_level_percent": {"Sn 5p": 23, "Au 5d": 16, "Sn 5s": 7, "the rest": 54}, "states_at_the_fermi_level_per_eV_per_atom_of_its_element": {"Au 5d": 0.067, "Zn 3d": 0.007, "Sn 5s": 0.11, "Sn 5p": 0.38}}, "ground_state": {"method": "r²SCAN", "program": "our DFT code", "energy_above_hull_meV_per_atom": 75, "magnetic_order": "none"}, "notes_on_the_results": {"notes": ["Within 1.5 eV of the Fermi level the density of states, per eV and atom and averaged over about 0.1 eV, is highest (0.36) at −1.10 eV. Within 1.5 eV of the Fermi level it is lowest (0.24) at +0.85 eV.", "The rest of the states lies in shells that aren't named, such as most elements' outer s, or in no orbital, as between the atoms. At the Fermi level it is so large that the named shells are a poor description. Most metals' empty p shells aren't projected on, so their neighbours' counts and shares take in part of that weight."]}, "run_times": {"this_property": ["Our DFT code, r²SCAN single point with density of states (6 atoms, 500 k-points, 2,592-point k-mesh for the density of states): 20 s on 16 vCPUs (AMD EPYC)."]}}